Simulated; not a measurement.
{"formula": "VFeNiPt", "space_group": "I-4m2", "property": "plasma frequency and Fermi velocity", "method": {"name": "r²SCAN", "program": "The DFT code and BoltzTraP2 26.3.1", "known_error": "In our tests on 28 metals, its plasma frequencies missed the measured ones by 13% in the median and were mostly too high, most of all in the magnets Fe and FeSn, at 1.7 and 2.6 times the measured."}, "notes": ["BoltzTraP2 interpolated the bands from 330 irreducible k-points. The sums over the Fermi surface are at 300 K, without spin–orbit coupling. The plasma frequency is Drude's, unscreened. All electrons are taken to have one mean free path λ, which isn't calculated. Correlations that make electrons heavier are left out.", "These are the figures of the magnetic order that is given, and can change much with that order.", "The remaining notes are on the crystal's structure and ground state.", "r²SCAN puts the magnetic metals Cr, Fe and Co too low in energy beside many of their compounds, so one that has been made can seem unstable, most of all where that element is among its competing phases.", "r²SCAN can give a metal moments that are too large, or that the real one lacks, and can choose the wrong order."], "values": {"plasma_frequency_eV": 3.96, "rms_fermi_velocity_1e5_m_per_s": 3.18, "resistivity_times_mean_free_path_1e-16_ohm_m2": 11.8, "lowest_plasma_frequency_eV": 3.71, "highest_plasma_frequency_eV": 4.43, "resistivity_times_mean_free_path_along_best_axis_1e-16_ohm_m2": 9.92, "resistivity_times_mean_free_path_along_worst_axis_1e-16_ohm_m2": 13.1, "spin_polarisation_of_current_percent": 29}, "structure": {"cell": {"a": 3.714, "c": 7.43}, "sites": [["V", "2a", 0, 0, 0], ["Fe", "2c", 0, 0.5, 0.25], ["Ni", "2b", 0, 0, 0.5], ["Pt", "2d", 0, 0.5, 0.75]], "relaxed_in": "r²SCAN", "starting_structure": "a calculated one from the Alexandria database"}, "ground_state": {"method": "r²SCAN", "program": "dft", "energy_above_hull_meV_per_atom": 70, "magnetic_order": "ferrimagnetic"}, "notes_on_the_results": {"notes": ["The plasma frequency is 3.71 eV in the ab plane and 4.43 along c, with a root mean square of 3.96.", "The resistivity times λ is 13.1 × 10⁻¹⁶ Ω m² in the ab plane and 9.92 along c, with a harmonic mean of 11.8.", "The mean plasma frequency is 3.18 eV for the majority spin and 2.36 eV for the minority spin, which add in squares. In these sums the two spins have 0.17 and 0.59 states per eV and atom, with root-mean-square velocities of 5.41 and 2.15 × 10⁵ m/s. With one relaxation time, the current's spin polarisation is 29%, in favour of the majority spin."]}, "run_times": {"this_property": ["r²SCAN single point with band energies (4 atoms, 3,888 k-points, bands at 153 k-points, spin-polarised): 43 s on 4 vCPUs (AMD EPYC).", "r²SCAN single point with band energies, 2 runs (4 atoms, 3,888 k-points, spin-polarised): 17 s (bands at 330 k-points) and 17 s (bands at 320 k-points) on 16 vCPUs (AMD EPYC).", "BoltzTraP2, band interpolation and Boltzmann transport, 2 runs (4 atoms, 9 bands): 14 s (330 irreducible k-points) and 15 s (153 irreducible k-points) on 4 vCPUs (AMD EPYC).", "Together these used 14 vCPU-minutes."]}}